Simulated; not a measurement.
{"formula": "Ca3Pd4Bi8", "space_group": "Pbam", "property": "relaxed structure and formation energy", "method": {"name": "r²SCAN+rVV10", "program": "dft", "known_error": "On compounds with a large volume per atom in our tests, it missed measured formation enthalpies by 0.06 eV per atom and volumes by 1.7% on average. Its competing phases and elements may have used one too. Put on one zero, their energies agreed within 0.13 meV per atom in nine of ten, but about one magnetic run in fifty ended in another state."}, "notes": ["A learned potential took the relaxation's first steps, and DFT finished it. No distortion of lower symmetry was looked for, except any that an order of spins or orbitals brings, so the crystal may be unstable against one.", "The values with spin–orbit coupling rest on a further run, with no atom moved. All the others leave it out. In our tests on four compounds of Pb, formation energies lay 0.12 eV per atom below measured enthalpies on average without the coupling, and 0.03 below with it.", "The hull is built from a list of measured and predicted phases of these elements, in the same method. Most of those were relaxed by a learned potential and then loosely by DFT, which in a few left the potential's cell as it was.", "In our tests the cohesive energies of 22 transition metals missed by 0.4 eV per atom on average, and a compound carries its elements' errors in proportion.", "Without spin–orbit coupling, which lowers free atoms of Tl, Pb, Bi and Po, the cohesive energy is too high.", "The states at the Fermi level are averaged over about 0.1 eV.", "A label such as Ca1 counts that element's sites, in the structure's order.", "Our list of phases has no other structure of this formula, so none was compared."], "structure": {"cell": {"a": 10.841, "b": 17.048, "c": 4.173}, "sites": [["Ca", "2a", 0, 0, 0], ["Ca", "4g", 0.1415, 0.3005, 0], ["Pd", "4g", 0.072, 0.8243, 0], ["Pd", "4h", 0.0454, 0.4217, 0.5], ["Bi", "4g", 0.1287, 0.5379, 0], ["Bi", "4h", 0.1053, 0.1439, 0.5], ["Bi", "4h", 0.1106, 0.7137, 0.5], ["Bi", "4h", 0.1966, 0.9137, 0.5]], "relaxed_in": "r²SCAN+rVV10", "before_relaxation": {"source": "a measured one from the Crystallography Open Database", "space_group": "Pbam", "cell": {"a": 10.814, "b": 17.05, "c": 4.149}, "sites": [["Ca", "2a", 0, 0, 0], ["Ca", "4g", 0.1424, 0.3008, 0], ["Pd", "4g", 0.0713, 0.8241, 0], ["Pd", "4h", 0.0462, 0.4217, 0.5], ["Bi", "4g", 0.1296, 0.5389, 0], ["Bi", "4h", 0.1088, 0.1429, 0.5], ["Bi", "4h", 0.1101, 0.7133, 0.5], ["Bi", "4h", 0.196, 0.9141, 0.5]]}}, "values": {"formation_energy_eV_per_atom": -0.562, "energy_above_hull_meV_per_atom": 0, "cohesive_energy_eV_per_atom": 3.55, "band_gap_eV": 0.0, "states_at_fermi_level_per_eV_per_atom": 0.37, "unenhanced_sommerfeld_coefficient_mJ_per_K2_per_mol_of_atoms": 0.87, "density_g_per_cm3": 9.55, "volume_Å3_per_atom": 25.71, "magnetic_order": "none", "formation_energy_with_spin_orbit_eV_per_atom": -0.537, "band_gap_with_spin_orbit_eV": 0.0, "states_at_fermi_level_with_spin_orbit_per_eV_per_atom": 0.39, "dimensions_of_bonding": 3, "is_polar": false, "nearest_neighbours_Å": {"Pd–Bi": 2.8, "Ca–Pd": 3.1}, "neighbours": {"Ca1": "2 Pd at 3.10 Å and 8 Bi (4 at 3.33 and 4 at 3.42 Å) [2 more Bi at 4.08 Å]", "Ca2": "4 Pd (2 at 3.12, 1 at 3.13 and 1 at 3.14 Å) and 8 Bi at 3.34 to 3.71 Å [2 more Bi at 4.02 to 4.05 Å]", "Pd1": "6 Bi (2 at 2.84, 2 at 2.89 and 2 at 2.92 Å) and 3 Ca (1 at 3.10, 1 at 3.13 and 1 at 3.14 Å)", "Pd2": "6 Bi at 2.80 to 3.02 Å, 1 Pd at 2.84 Å and 2 Ca at 3.12 Å", "Bi1": "4 Pd (2 at 2.90 and 2 at 3.02 Å) and 1 Bi at 3.08 Å", "Bi2": "2 Pd at 2.89 Å (93° apart), 3 Bi (1 at 3.30, 1 at 3.37 and 1 at 3.42 Å) and 4 Ca (2 at 3.41 and 2 at 3.42 Å)", "Bi3": "3 Pd (2 at 2.84 and 1 at 2.86 Å), 5 Bi at 3.30 to 3.66 Å and 4 Ca (2 at 3.45 and 2 at 3.71 Å)", "Bi4": "3 Pd (1 at 2.80 and 2 at 2.92 Å), 4 Ca (2 at 3.33 and 2 at 3.34 Å) and 1 Bi at 3.42 Å"}, "lowest_mixture_of_other_formulas": [{"formula": "PdBi2", "space_group": "Fm-3m", "share_of_atoms": 0.4, "formation_energy_eV_per_atom": -0.222, "structure_is_from": "Alexandria"}, {"formula": "CaPdBi", "space_group": "Pnma", "share_of_atoms": 0.4, "formation_energy_eV_per_atom": -0.823, "structure_is_from": "the Materials Project"}, {"formula": "CaBi2", "space_group": "Cmcm", "share_of_atoms": 0.2, "formation_energy_eV_per_atom": -0.641, "structure_is_from": "the Materials Project"}], "energy_above_that_mixture_meV_per_atom": -15}, "measured": ["Measured at an unlisted temperature: a = 10.814 Å, b = 17.050 Å and c = 4.149 Å (Johrendt and Mewis, Zeitschrift für anorganische und allgemeine Chemie 628, 2671, 2002; COD 1536255). The relaxed volume is 0.8% larger. In the measured cell, the relaxed fractional coordinates put every atom within 0.05 Å of its measured place.", "The measured resistivity is about 57 μΩ cm, along c, at room temperature, by four-probe measurement, on a single crystal (Ovchinnikov and Mudring, Inorganic Chemistry, 2022). In this crystal's measurements the axes have been renamed where needed, so that they should be the calculated cell's. The papers may name them otherwise.", "Measured: band gap 0 eV (orthorhombic Ca3Pd4Bi8 type, metallic, no gap).", "Measured: volume 25.50 Å³/atom (diffraction)."], "notes_on_the_results": {"notes": ["The formation energy is relative to fcc Ca, fcc Pd (ferromagnetic in r²SCAN+rVV10, unlike the real metal; the moments lower it by about 10 meV per atom) and rhombohedral Bi.", "The PdBi₂ in the mixture lies 8 meV per atom below a measured form, which is in space group C2/m (COD 9012855).", "The relaxed crystal is itself among the listed phases, one from the Materials Project, and the Materials Project or the COD lists a sample in its space group.", "No lower state came from starting with parallel or opposed spins."]}, "run_times": {"relaxation_and_ground_state": ["The learned potential PET-MAD, first guess at the structure, which DFT may not use (30 atoms): 13 s on 4 vCPUs (Intel Xeon).", "r²SCAN+rVV10 single point, 12 runs: from 17 s (30 atoms, 40 k-points, light settings) to 54 s (60 atoms, 24 k-points, spin-polarised, light settings) on 16 vCPUs (AMD EPYC), summing to 7.1 min.", "r²SCAN+rVV10 relaxation (30 atoms, 60 k-points, 5 steps): 39 s on 16 vCPUs (AMD EPYC).", "r²SCAN+rVV10 single point with band energies (30 atoms, 60 k-points, bands at 90 k-points): 70 s on 16 vCPUs (AMD EPYC).", "r²SCAN+rVV10 single point with density of states (30 atoms, 32 k-points, 256-point k-mesh for the density of states): 57 s on 16 vCPUs (AMD EPYC).", "r²SCAN+rVV10+SOC single point with density of states (30 atoms, 32 k-points, 256-point k-mesh for the density of states): 3.0 min on 16 vCPUs (AMD EPYC).", "Together these used 3.4 vCPU-hours."]}}